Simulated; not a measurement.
{"formula": "VSnSb", "space_group": "Fmmm", "property": "plasma frequency and Fermi velocity", "method": {"name": "r²SCAN", "program": "The DFT code and BoltzTraP2 26.3.1", "known_error": "In our tests on 28 metals, its plasma frequencies missed the measured ones by 13% in the median and were mostly too high, most of all in the magnets Fe and FeSn, at 1.7 and 2.6 times the measured."}, "notes": ["BoltzTraP2 interpolated the bands from 2532 irreducible k-points. The sums over the Fermi surface are at 300 K, without spin–orbit coupling. The plasma frequency is Drude's, unscreened. All electrons are taken to have one mean free path λ, which isn't calculated. Correlations that make electrons heavier are left out.", "These are the figures of the magnetic order that is given, and can change much with that order.", "The remaining notes are on the crystal's structure and ground state.", "r²SCAN puts grey tin, the reference for Sn, about 0.1 eV per atom too far below white tin, the metal (against the real difference in Mehl et al., arXiv:2010.07168). So a metal's formation energy can be about 0.1 eV too high for each Sn atom, as our fit to measured intermetallics also finds, with a wide scatter. That changes its energy above the hull only where elemental Sn is a competing phase.", "r²SCAN can give a metal moments that are too large, or that the real one lacks, and can choose the wrong order.", "r²SCAN's large moments on V made several metals' volumes over 5% too large in our tests."], "structure": {"cell": {"a": 5.588, "b": 9.225, "c": 9.669}, "sites": [["V", "8f", 0.25, 0.25, 0.25], ["Sn", "8h", 0, 0.1574, 0], ["Sb", "8i", 0, 0, 0.3466]], "relaxed_in": "r²SCAN", "starting_structure": "a calculated one, made by putting other elements into a structure from the Materials Project or the Crystallography Open Database and relaxing it with the learned potential PET-OMat"}, "values": {"plasma_frequency_eV": 2.51, "rms_fermi_velocity_1e5_m_per_s": 3.77, "resistivity_times_mean_free_path_1e-16_ohm_m2": 32.0, "lowest_plasma_frequency_eV": 2.09, "highest_plasma_frequency_eV": 2.8, "resistivity_times_mean_free_path_along_best_axis_1e-16_ohm_m2": 26.9, "resistivity_times_mean_free_path_along_worst_axis_1e-16_ohm_m2": 41.6}, "ground_state": {"method": "r²SCAN", "program": "dft", "energy_above_hull_meV_per_atom": 68, "magnetic_order": "antiferromagnetic"}, "notes_on_the_results": {"notes": ["The plasma frequency is 2.80 eV along b, 2.60 along c and 2.09 along a, with a root mean square of 2.51. On their own k-mesh, these sums have 0.35 states per eV and atom at the Fermi level.", "The resistivity times λ is 26.9 × 10⁻¹⁶ Ω m² along b, 30.6 along c and 41.6 along a, with a harmonic mean of 32.0."]}, "run_times": {"this_property": ["r²SCAN single point with band energies, 12 runs (12 atoms, 360 k-points, spin-polarised): from 19 s (bands at 63 k-points) to 81 s (bands at 844 k-points) on 16 vCPUs (AMD EPYC), summing to 8.8 min.", "BoltzTraP2, band interpolation and Boltzmann transport, 5 runs (12 atoms, 10 bands): from 4 s (63 irreducible k-points) to 43 s (2,532 irreducible k-points) on 4 vCPUs (AMD EPYC), summing to 63 s.", "Together these used 2.4 vCPU-hours."]}}